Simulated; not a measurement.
{"formula": "TiS2", "space_group": "R-3m", "property": "dielectric response", "method": {"name": "r²SCAN perturbation theory for the field, and r²SCAN+rVV10 finite displacements for the vibrations, at 0 K", "program": "dft", "known_error": "In our tests against measurements, in r²SCAN, electronic permittivities over 5, in transition metals' compounds, were typically 16% too high (12 crystals), and static ones over 40 were from 6 to 130% too high, the largest worst (8, mostly measured at room temperature)."}, "notes": ["The indices and the reflectance, at normal incidence, hold well below the gap and above the vibrations, and the polarisability is by Clausius and Mossotti's relation. A single permittivity is a mean over directions, and the single index and the reflectance follow from the mean electronic permittivity. The principal indices are listed lowest first, and the birefringence is their spread.", "Tensors have x along a and y in the plane of a and b, and a Born tensor is that of the atom at its site's listed position, with a row for each direction of the field.", "The listed frequencies are harmonic, at Γ and transverse, with each degenerate set given once. Stability away from Γ wasn't calculated."], "caution": "Some of these results are doubtful; see the notes after them.", "values": {"static_permittivity": 86.0, "electronic_permittivity": 14.3, "ionic_permittivity": 71.7, "refractive_index": 3.78, "principal_refractive_indices": [2.399, 4.304, 4.304], "birefringence": 1.905, "reflectance_below_the_gap": 0.338, "electronic_polarisability_Å3_per_formula_unit": 12.4, "static_permittivity_tensor": [[126, 0, 0], [0, 126, 0], [0, 0, 6.32]], "electronic_permittivity_tensor": [[18.5, 0, 0], [0, 18.5, 0], [0, 0, 5.76]], "born_charges_e": [{"site": "Ti", "mean": 5.94, "tensor": [[8.06, 0, 0], [0, 8.06, 0], [0, 0, 1.69]]}, {"site": "S", "mean": -2.97, "tensor": [[-4.03, 0, 0], [0, -4.03, 0], [0, 0, -0.85]]}], "infrared_active_frequencies_cm-1": [131, 378], "permittivity_that_each_adds": [71.5, 0.19], "other_optical_frequencies_cm-1": [247, 343], "highest_polar_longitudinal_frequency_cm-1": 396}, "measured": ["Measured on TiS2 (P-3m1): electronic permittivity 13.7 (in the basal plane, infrared reflectivity).", "Measured on TiS2 (P-3m1): refractive index 3.7.", "Measured on TiS2 (P-3m1): static permittivity 80.1 (in the basal plane, lattice plus electronic part, without free carriers, infrared reflectivity)."], "structure": {"cell": {"a": 3.41, "c": 18.91}, "sites": [["Ti", "3a", 0, 0, 0], ["S", "6c", 0, 0, 0.4076]], "relaxed_in": "r²SCAN+rVV10", "starting_structure": "a calculated one from the Materials Project"}, "ground_state": {"method": "r²SCAN+rVV10", "program": "dft", "energy_above_hull_meV_per_atom": 27, "magnetic_order": "none"}, "notes_on_the_results": {"notes": ["Of the 71.7 that the ions add to the mean permittivity, 71.5 comes from the vibration at 131 cm⁻¹ (kinetic energy 57% Ti and 43% S). The polar vibrations' mean frequency, weighted by what each adds and taken over inverse squares, is 131 cm⁻¹.", "The lowest optical vibration's kinetic energy is 57% Ti and 43% S, and the highest one's 57% Ti and 43% S.", "With so narrow a gap the electronic permittivity can be far off.", "The structure's symmetry forbids piezoelectricity.", "The remaining notes are on the crystal's structure and ground state.", "The crystal's relaxation moved far from the starting structure.", "The crystal lies 27 meV per atom above another structure of this formula, one from the Materials Project in space group P-3m1.", "In r²SCAN+rVV10, a gap as narrow as this crystal's is often half the real one, or less."]}, "run_times": {"this_property": ["r²SCAN+rVV10 finite-difference Γ-point phonons with their ground state (3 atoms, 722 k-points): 22 s on 16 vCPUs (AMD EPYC).", "r²SCAN DFPT permittivity and Born charges with their ground state (3 atoms, 722 k-points, 8,664-point k-mesh for the field's response in a reduced basis): 8.6 min on 16 vCPUs (AMD EPYC).", "Together these used 2.4 vCPU-hours."]}}